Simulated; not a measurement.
{"formula": "Zr3MnIr2", "space_group": "P4/mmm", "property": "relaxed structure and formation energy", "method": {"name": "r²SCAN", "program": "dft", "known_error": "On magnetic metals in our tests, it missed measured formation enthalpies by 0.08 eV per atom and volumes by 2% on average. Its competing phases and elements may have used any of our builds. Put on one zero, their energies agreed within 0.13 meV per atom in nine of ten, but about one magnetic run in fifty ended in another state."}, "notes": ["A learned potential took the relaxation's first steps, and DFT finished it. No distortion of lower symmetry was looked for, except any that an order of spins or orbitals brings, so the crystal may be unstable against one.", "The values with spin–orbit coupling rest on a further run, with no atom moved and the spins started along c. All the others leave it out.", "The hull is built from a list of measured and predicted phases of these elements, in the same method. Most of those were relaxed by a learned potential and then loosely by DFT, which in a few left the potential's cell as it was.", "In our tests the cohesive energies of 22 transition metals missed by 0.4 eV per atom on average, and a compound carries its elements' errors in proportion.", "The states at the Fermi level are averaged over about 0.1 eV.", "A label such as Zr1 counts that element's sites, in the structure's order.", "The formation energy is relative to ω-Zr (lower in r²SCAN than its usual form), antiferromagnetic δ-Mn (lower in r²SCAN than its usual form) and fcc Ir.", "Our list of phases has no other structure of this formula, so none was compared.", "r²SCAN can give a metal moments that are too large, or that the real one lacks, and can choose the wrong order."], "structure": {"cell": {"a": 3.291, "c": 10.049}, "sites": [["Zr", "1a", 0, 0, 0], ["Zr", "2g", 0, 0, 0.326], ["Mn", "1d", 0.5, 0.5, 0.5], ["Ir", "2h", 0.5, 0.5, 0.1588]], "relaxed_in": "r²SCAN", "before_relaxation": {"source": "a guess, made by putting other elements into a known structure and scaling its cell", "space_group": "P4/mmm", "cell": {"a": 3.293, "c": 9.631}, "sites": [["Zr", "1a", 0, 0, 0], ["Zr", "2g", 0, 0, 0.3366], ["Mn", "1d", 0.5, 0.5, 0.5], ["Ir", "2h", 0.5, 0.5, 0.1609]]}}, "values": {"formation_energy_eV_per_atom": -0.619, "energy_above_hull_meV_per_atom": 119, "cohesive_energy_eV_per_atom": 6.38, "band_gap_eV": 0.0, "states_at_fermi_level_per_eV_per_atom": 0.6, "unenhanced_sommerfeld_coefficient_mJ_per_K2_per_mol_of_atoms": 1.41, "density_g_per_cm3": 10.88, "volume_Å3_per_atom": 18.14, "magnetic_order": "antiferromagnetic", "kind_of_order_is_decided_in_this_method": true, "net_moment_μB_per_formula_unit": 0.0, "formation_energy_with_spin_orbit_eV_per_atom": -0.612, "band_gap_with_spin_orbit_eV": 0.0, "states_at_fermi_level_with_spin_orbit_per_eV_per_atom": 0.61, "dimensions_of_bonding": 3, "is_polar": false, "nearest_neighbours_Å": {"Zr–Ir": 2.82, "Zr–Mn": 2.91}, "neighbours": {"Zr1": "8 Ir at 2.82 Å and 6 Zr (2 at 3.28 and 4 at 3.29 Å)", "Zr2": "4 Ir at 2.87 Å, 4 Mn at 2.91 Å and 6 Zr (1 at 3.28, 4 at 3.29 and 1 at 3.50 Å)", "Mn": "8 Zr at 2.91 Å and 4 Mn at 3.29 Å", "Ir": "8 Zr (4 at 2.82 and 4 at 2.87 Å) and 5 Ir (1 at 3.19 and 4 at 3.29 Å)"}, "shortest_distances_of_other_pairs_Å": {"Mn–Ir": 3.43}, "lowest_mixture_of_other_formulas": [{"formula": "Zr5Ir3", "space_group": "P6_122", "share_of_atoms": 0.444, "formation_energy_eV_per_atom": -0.825, "structure_is_from": "the Materials Project"}, {"formula": "Zr2Mn3Ir", "space_group": "R-3m", "share_of_atoms": 0.333, "formation_energy_eV_per_atom": -0.467, "structure_is_from": "Alexandria"}, {"formula": "ZrIr", "space_group": "Cmcm", "share_of_atoms": 0.222, "formation_energy_eV_per_atom": -0.972, "structure_is_from": "the Materials Project"}], "energy_above_that_mixture_meV_per_atom": 119}, "run_times": {"relaxation_and_ground_state": ["The learned potential PET-OMat, first guess at the structure, which DFT may not use (6 atoms): 9 s on 4 vCPUs (AMD EPYC).", "r²SCAN single point, 2 runs (6 atoms, spin-polarised): 15 s (100 k-points) and 24 s (288 k-points, light settings) on 4 vCPUs (AMD EPYC).", "r²SCAN relaxation, 5 runs (spin-polarised): from 12 s (6 atoms, 968 k-points, 4 steps) to 55 s (24 atoms, 90 k-points, 10 steps) on 16 vCPUs (AMD EPYC), summing to 2.2 min.", "r²SCAN single point, 9 runs (spin-polarised): from 9 s (6 atoms, 288 k-points, light settings) to 35 s (12 atoms, 144 k-points, light settings) on 4 vCPUs (AMD EPYC), summing to 3.5 min.", "r²SCAN single point, 3 runs (spin-polarised): from 17 s (24 atoms, 121 k-points, light settings) to 19 s (12 atoms, 484 k-points) on 16 vCPUs (AMD EPYC), summing to 55 s.", "r²SCAN single point with band energies (12 atoms, 484 k-points, bands at 126 k-points, spin-polarised): 29 s on 16 vCPUs (AMD EPYC).", "r²SCAN single point with density of states (12 atoms, 98 k-points, 784-point k-mesh for the density of states, spin-polarised): 17 s on 16 vCPUs (AMD EPYC).", "r²SCAN+SOC single point with density of states (12 atoms, 98 k-points, 784-point k-mesh for the density of states): 47 s on 16 vCPUs (AMD EPYC).", "Together these used 93 vCPU-minutes."]}}